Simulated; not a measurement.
{"formula": "C18H10Cl2", "space_group": "P-1", "property": "relaxed structure and formation energy", "method": {"name": "r²SCAN+rVV10", "program": "dft", "known_error": "On molecular and organic crystals with hydrogen in our tests, none with a Hubbard U, it put 14 formation energies 0.1 eV per atom below their measured enthalpies, and made volumes 5% too small, on average. Its competing phases and elements may have used any of our builds. Put on one zero, their energies agreed within 0.13 meV per atom in nine of ten, but about one magnetic run in fifty ended in another state."}, "notes": ["The hull is built from a list of measured and predicted phases of these elements, in the same method. Most of those were relaxed by a learned potential and then loosely by DFT, which in a few left the potential's cell as it was.", "The formation energy leaves out zero-point energy, which matters with so much hydrogen.", "The cohesive energy is relative to free atoms, and not to free molecules.", "An organic compound can lie far above the hull and still keep, since its bonds change only over high barriers.", "The groups are judged by their atoms' distances, and leave out bonds to metals.", "A label such as C1 counts that element's sites, in the structure's order.", "The formation energy is relative to graphite, H₂ molecules and Cl₂ molecules.", "Our list of phases has no other structure of this formula, so none was compared."], "caution": "Some of these results are doubtful; see the notes after them.", "values": {"formation_energy_eV_per_atom": 0.002, "energy_above_hull_meV_per_atom": 172, "cohesive_energy_eV_per_atom": 5.49, "band_gap_eV": 1.22, "gap_is_direct": false, "least_direct_gap_eV": 1.24, "density_g_per_cm3": 1.62, "volume_Å3_per_atom": 10.17, "magnetic_order": "none", "covalent_groups_of_non_metals_per_formula_unit": {"C18H10Cl2": 1}, "dimensions_of_bonding": 0, "is_polar": false, "nearest_neighbours_Å": {"C–H": 1.08, "C–C": 1.36, "C–Cl": 1.74}, "neighbours": {"C1 and C9": "2 C at 1.39 to 1.41 Å (123° apart) and 1 Cl at 1.74 Å", "C2, C3, C4, C8, C12 and C14": "3 C at 1.39 to 1.45 Å", "C5, C6, C7, C10, C11, C13, C15, C16, C17 and C18": "1 H at 1.08 to 1.09 Å and 2 C at 1.36 to 1.42 Å (C–C–C 120 to 122°)", "H1, H2, H3, H4, H5, H6, H7, H8, H9 and H10": "1 C at 1.08 to 1.09 Å", "Cl1 and Cl2": "1 C at 1.74 Å"}, "lowest_mixture_of_other_formulas": [{"formula": "C", "share_of_atoms": 0.533}, {"formula": "CH4", "space_group": "I-43m", "share_of_atoms": 0.333, "formation_energy_eV_per_atom": -0.258, "structure_is_from": "the Materials Project"}, {"formula": "HCl", "space_group": "Cmc2_1", "share_of_atoms": 0.133, "formation_energy_eV_per_atom": -0.632, "structure_is_from": "the Materials Project"}], "energy_above_that_mixture_meV_per_atom": 172}, "measured": ["Measured at an unlisted temperature: a = 3.861 Å, b = 8.664 Å, c = 19.686 Å, α = 93.37°, β = 92.02° and γ = 99.47° (Journal of the American Chemical Society, 2004; COD 4113219). The relaxed volume is 5.8% smaller. In the measured cell, the relaxed fractional coordinates put every atom but H within 0.09 Å of its measured place, and every H within 0.25 Å. A measured place of H is often rough, above all where it was found with X-rays, which hardly see H and put it too near the atom that it is bonded to.", "Measured: volume 10.80 Å³/atom (293 K, diffraction)."], "structure": {"cell": {"a": 3.744, "b": 8.532, "c": 19.416, "alpha": 92.75, "beta": 91.16, "gamma": 99.72}, "sites": [["C", "2i", -0.0083, 0.4952, 0.404], ["C", "2i", 0.0286, 0.4349, 0.021], ["C", "2i", 0.0365, 0.4487, 0.5271], ["C", "2i", 0.0853, 0.3477, 0.3859], ["C", "2i", 0.0993, 0.722, 0.0034], ["C", "2i", 0.1187, 0.2908, 0.3167], ["C", "2i", 0.1302, 0.3002, 0.5094], ["C", "2i", 0.1546, 0.2481, 0.4411], ["C", "2i", 0.2114, 0.474, 0.0854], ["C", "2i", 0.2145, 0.1456, 0.3027], ["C", "2i", 0.2496, 0.0967, 0.4237], ["C", "2i", 0.2787, 0.7567, 0.0669], ["C", "2i", 0.2799, 0.0465, 0.3567], ["C", "2i", 0.337, 0.6298, 0.1102], ["C", "2i", 0.3606, 0.1742, 0.804], ["C", "2i", 0.4111, 0.9167, 0.0907], ["C", "2i", 0.4112, 0.0494, 0.847], ["C", "2i", 0.4816, 0.3295, 0.8246], ["H", "2i", 0.0594, 0.8191, 0.9718], ["H", "2i", 0.0676, 0.3648, 0.2751], ["H", "2i", 0.1875, 0.2241, 0.5498], ["H", "2i", 0.2205, 0.1451, 0.7544], ["H", "2i", 0.2416, 0.1045, 0.2497], ["H", "2i", 0.2975, 0.022, 0.4653], ["H", "2i", 0.3063, 0.927, 0.8302], ["H", "2i", 0.3555, 0.9314, 0.3443], ["H", "2i", 0.3662, 1.0117, 0.058], ["H", "2i", 0.4395, 0.424, 0.7917], ["Cl", "2i", 0.0929, 0.383, 0.6614], ["Cl", "2i", 0.2863, 0.3193, 0.1358]], "relaxed_in": "r²SCAN+rVV10", "before_relaxation": {"source": "a measured one from the Crystallography Open Database", "space_group": "P-1", "cell": {"a": 3.861, "b": 8.664, "c": 19.686, "alpha": 93.37, "beta": 92.02, "gamma": 99.47}, "sites": [["C", "2i", 0.0012, 0.4951, 0.4052], ["C", "2i", 0.0256, 0.4351, 0.0215], ["C", "2i", 0.0347, 0.4488, 0.5273], ["C", "2i", 0.0949, 0.3499, 0.3869], ["C", "2i", 0.1032, 0.7194, 0.0038], ["C", "2i", 0.1281, 0.294, 0.3185], ["C", "2i", 0.1277, 0.3019, 0.5089], ["C", "2i", 0.1611, 0.2507, 0.4417], ["C", "2i", 0.211, 0.4774, 0.0849], ["C", "2i", 0.222, 0.1534, 0.3055], ["C", "2i", 0.2508, 0.1023, 0.4241], ["C", "2i", 0.2771, 0.7537, 0.0662], ["C", "2i", 0.283, 0.0539, 0.359], ["C", "2i", 0.3357, 0.6291, 0.11], ["C", "2i", 0.3633, 0.1771, 0.8058], ["C", "2i", 0.4071, 0.9119, 0.0904], ["C", "2i", 0.4168, 0.0538, 0.8494], ["C", "2i", 0.4797, 0.3295, 0.8256], ["H", "2i", 0.0693, 0.8015, 0.9773], ["H", "2i", 0.0845, 0.3548, 0.2828], ["H", "2i", 0.1684, 0.2367, 0.5432], ["H", "2i", 0.247, 0.1513, 0.7635], ["H", "2i", 0.2494, 0.1193, 0.2606], ["H", "2i", 0.2883, 0.0367, 0.4584], ["H", "2i", 0.3284, 0.9499, 0.8355], ["H", "2i", 0.3446, 0.9562, 0.3486], ["H", "2i", 0.3686, 0.993, 0.0636], ["H", "2i", 0.4396, 0.4076, 0.7973], ["Cl", "2i", 0.0779, 0.3841, 0.6592], ["Cl", "2i", 0.28, 0.3241, 0.1345]]}}, "notes_on_the_results": {"notes": ["DFT reaches this structure both by itself and after a learned potential has taken the relaxation's first steps. No distortion of lower symmetry was looked for, except any that an order of spins or orbitals brings, so the crystal may be unstable against one.", "Its volume ends 6% smaller than in the measured structure from which it began. The calculation leaves out thermal and zero-point expansion.", "The strongest bonds, judged by their lengths, form separate C₁₈H₁₀Cl₂ groups, and the shortest contact between those is H–H at 2.10 Å. Between atoms other than H it is C–C at 3.38 Å.", "No moments survive from a start with parallel spins.", "The band gap is indirect, from the zone-boundary point k = (0, 0.5, 0) to Γ. The least direct gap lies at the zone-boundary point k = (0, 0.5, 0). Here k is in the reciprocal axes of the conventional cell.", "In our tests on crystals of molecules, so narrow a gap in r²SCAN+rVV10 was typically 25 to 40% narrower than HSE06's, which may itself be too narrow."]}, "run_times": {"relaxation_and_ground_state": ["The learned potential PET-MAD, first guess at the structure, which DFT may not use (60 atoms): 40 s on 4 vCPUs (Intel Xeon).", "r²SCAN+rVV10 single point, 2 runs (60 atoms, 18 k-points, spin-polarised): 10 to 21 s each on 16 vCPUs.", "r²SCAN+rVV10 relaxation, 4 runs (60 atoms): from 8 s (18 k-points, 2 steps) to 24 s (72 k-points, 2 steps) on 16 vCPUs, summing to 71 s.", "r²SCAN+rVV10 single point with band energies, 2 runs (60 atoms, 18 k-points): 18 s (bands at 47 k-points) and 60 s (bands at 93 k-points) on 16 vCPUs (AMD EPYC).", "Together these used 51 vCPU-minutes."]}}